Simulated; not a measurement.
{"formula": "La2IrSi3", "space_group": "P6/mmm", "property": "optical response and colour of a metal", "method": {"name": "r²SCAN", "program": "dft", "known_error": "In our tests on 21 metals, its reflectance near 633 nm missed the measured one by 4 percentage points in the median, but by 19 to 28 in copper, TiN and AuAl₂, and in an earlier test by 38 in VN."}, "notes": ["The spectrum is that of independent particles, without local fields or spin–orbit coupling. The free electrons' damping isn't calculated, but taken as 0.1 eV. The transitions between bands are smeared by 0.1 eV, and their lifetimes, which would smooth peaks and dips, are left out.", "A reflectance is a flat surface's at normal incidence, and the colour is that of its mirror reflection in daylight. They and ε are means over polarisations. The film is free-standing and has that mean ε, and the sunlight is AM1.5G. The sphere is far smaller than the wavelength, and a value for a range is a mean over photon energy.", "r²SCAN misplaces the f levels of La, so the transitions from or to them are unreliable.", "The lowest plasmon is taken as the first energy at which ε₁ rises through zero with an ε₂ under 2, or under 5 if that zero is sharp. The strongest peak of energy loss can lie far higher. Over 8 eV ε₁ often grazes zero, so the plasmon can be many eV wide, and another zero could have counted. Its energy hasn't been tested against measurement."], "values": {"unscreened_plasma_energy_of_free_electrons_eV": 2.74, "polarisation_of_plasmon_and_onset": "none, as they are those of the mean ε", "lowest_plasmon_eV": 14.11, "interband_onset_eV": null, "reflectance_percent": {"450 nm": 44, "550 nm": 51, "633 nm": 49, "650 nm": 49}, "permittivity_at_633_nm": {"ε1": 5.5, "ε2": 22}, "interband_ε2": {"0.5 eV": 43, "0.75 eV": 30, "1 eV": 20, "1.25 eV": 18, "1.5 eV": 15, "2 eV": 22, "3 eV": 13, "5 eV": 9.6}, "colour_CIELAB": {"L*": 76, "a*": -2, "b*": 7, "C*": 7}, "sunlight_absorbed_by_an_opaque_piece_percent": 50, "daylight_through_a_10_nm_film_percent": 24, "width_of_hyperbolic_range_eV": 0.0, "absorption_of_a_small_sphere_in_water_um2_per_um3": {"400 to 700 nm": 14, "700 to 1350 nm": 6.0}, "mean_interband_ε2_from_800_to_2500_nm": 23}, "structure": {"cell": {"a": 8.278, "c": 4.397}, "sites": [["La", "1a", 0, 0, 0], ["La", "3f", 0.5, 0, 0], ["Ir", "2d", "1/3", "2/3", 0.5], ["Si", "6m", 0.1672, 0.3344, 0.5]], "relaxed_in": "r²SCAN", "starting_structure": "a calculated one, made by putting other elements into a structure from the Materials Project or the Crystallography Open Database and relaxing it with the learned potential PET-OMat"}, "ground_state": {"method": "r²SCAN", "program": "dft", "energy_above_hull_meV_per_atom": 0, "magnetic_order": "none"}, "notes_on_the_results": {"notes": ["The free electrons' plasma energy is 2.74 eV (2.7 across c and 2.8 along c). The mean ε₁ first rises through zero at 0.98 eV, but with an ε₂ of 22 that is too damped to count as a plasmon. The lowest zero that is sharp, or has little loss, is the plasmon at 14.11 eV.", "Up to 8 eV, the mean ε₂ of the transitions between bands has local peaks of 22 at 1.8 eV and 11 at 4.8 eV. It is already over 1 at 0.3 eV, the lowest energy that is looked at, so no onset is given. A clear window, in which it stays under 1 just above the plasmon, is looked for only where the plasmon lies under 5 eV.", "At 633 nm, by axis, ε is 4.9 + 28i across c and 6.7 + 9.7i along c. Depending on the polarisation, it reflects 56% across c and 36% along c, a contrast of 21 points by the unrounded values.", "Between 0.5 and 5 eV, a small sphere of it in water absorbs with its most prominent peak at 4.16 eV, where its cross-section for each volume is 40 μm² per μm³ and ε is 0.48 + 9.1i for the polarisation that absorbs most. The sphere's plasmon needs ε₁ near −3.5 and a small ε₂.", "From 4.74 eV to 5.64 eV, ε₁ is negative for one polarisation and positive for another, and that is the widest of several such stretches. But to count as hyperbolic it has to be larger in size than ε₂ in both, and no such range is 0.05 eV wide. Within that stretch it comes nearest at 5.00 eV, where ε is −3.0 + 9.9i across c and 5.3 + 9.0i along c."]}, "run_times": {"this_property": ["r²SCAN single point with independent-particle optics (12 atoms, 270 k-points, 184 bands, k·p interpolation between the k-points): 1.8 min on 4 vCPUs (AMD EPYC)."]}}